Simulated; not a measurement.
{"formula": "C30H34Co2N4O8", "space_group": "P-1", "property": "band gap", "method": {"name": "HSE06, without phonons or spin–orbit coupling", "program": "dft", "known_error": "In our tests on 44 magnetic insulators of 3d metals, HSE06 missed the measured gap, mostly an edge of absorption, by 0.7 eV on average, and was usually too wide."}, "notes": ["The least direct gap is taken within one spin.", "Excitations within a partly filled d shell can absorb light far below this gap.", "Coordinates of k are in the reciprocal axes of the conventional cell.", "The remaining notes are on the crystal's structure and ground state.", "r²SCAN+rVV10 can choose the wrong magnetic order, or give one to a crystal that really has none."], "caution": "The crystal's structure or ground state is in some doubt; see the notes after the results.", "values": {"band_gap_eV": 3.72, "gap_type": "indirect, but nearly direct", "valence_top_at": "zone-boundary point k = (0, 0.5, 0)", "conduction_bottom_at": "zone-boundary point k = (0, 0, 0.5)", "least_direct_gap_eV": 3.73, "least_direct_gap_at": "zone-boundary point k = (0, 0, 0.5)"}, "structure": {"cell": {"a": 8.343, "b": 8.37, "c": 10.159, "alpha": 85, "beta": 79, "gamma": 82.57}, "sites": [["N", "2i", 0.2024, 0.3648, 0.1154], ["N", "2i", 0.2374, 0.6351, 0.7624], ["H", "2i", 0.0346, 0.845, 0.4899], ["H", "2i", 0.0557, 0.3175, 0.5501], ["H", "2i", 0.0575, 0.5299, 0.6999], ["H", "2i", 0.0951, 0.1724, 0.9616], ["H", "2i", 0.0864, -0.0279, 0.6766], ["H", "2i", 0.1161, 0.6913, 0.2183], ["H", "2i", 0.1479, 0.134, 0.7463], ["H", "2i", 0.1969, 0.8787, 0.0135], ["H", "2i", 0.2033, 0.8557, 0.2554], ["H", "2i", 0.2306, 0.4369, 0.1805], ["H", "2i", 0.2847, 0.0316, 0.4608], ["H", "2i", 0.2779, 0.3537, 0.9072], ["H", "2i", 0.382, -0.0136, 0.6], ["H", "2i", 0.4055, 0.7486, 0.8334], ["H", "2i", 0.3625, 0.1119, 0.2158], ["H", "2i", 0.4214, 0.4079, -0.0052], ["H", "2i", 0.4796, 0.1612, 0.7871], ["Co", "2i", 0.4301, 0.5371, 0.6257], ["C", "2i", -0.0019, 0.7925, 0.4068], ["C", "2i", 0.002, 0.228, 0.0388], ["C", "2i", 0.0455, 0.3291, 0.1268], ["C", "2i", 0.0817, 0.6069, 0.7729], ["C", "2i", 0.1297, 0.0911, 0.6521], ["C", "2i", 0.1602, 0.8009, 0.9475], ["C", "2i", 0.1487, 0.7471, 0.3016], ["C", "2i", 0.2776, 0.7297, 0.8479], ["C", "2i", 0.2945, 0.0753, 0.5571], ["C", "2i", 0.284, 0.6385, 0.3547], ["C", "2i", 0.3278, 0.326, 0], ["C", "2i", 0.3691, 0.2328, 0.5308], ["C", "2i", 0.4109, 0.1544, 0.0014], ["C", "2i", 0.4213, 0.062, 0.121], ["C", "2i", 0.4895, 0.0902, 0.8804], ["O", "2i", 0.2861, 0.6339, 0.4781], ["O", "2i", 0.3423, 0.3271, 0.6256], ["O", "2i", 0.392, 0.5598, 0.2703], ["O", "2i", 0.456, 0.2618, 0.4174]], "relaxed_in": "r²SCAN+rVV10", "starting_structure": "a measured one from the Crystallography Open Database"}, "ground_state": {"method": "r²SCAN+rVV10", "program": "dft", "energy_above_hull_meV_per_atom": 143, "band_gap_eV": 1.59, "magnetic_order": "ferromagnetic", "kind_of_order_is_decided_in_this_method": false}, "notes_on_the_results": {"notes": ["Both edges belong to the minority spin.", "The remaining notes are on the crystal's structure and ground state.", "The magnetic order is undecided, since the lowest states are too close to rank with confidence."]}, "run_times": {"this_property": ["HSE06 single point with band energies (78 atoms, 12 k-points, bands at 6 k-points, spin-polarised): 89 s on 32 vCPUs (AMD EPYC)."]}}